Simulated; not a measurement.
{"formula": "IrF3", "space_group": "Fd-3m", "property": "elastic stiffness", "method": {"name": "r²SCAN, from the stresses under strains of about 1% with the atoms relaxed, at 0 K", "program": "dft", "known_error": "In our tests of r²SCAN on semiconductors and insulators without moments, the bulk modulus was typically 6% from the measured one (167 crystals), and the shear modulus 4%, mostly too high (57)."}, "notes": ["The constants are the independent ones, in Voigt's notation.", "The first three moduli are a polycrystal's, as Hill's means of Reuss's and Voigt's bounds, and they give the sound speeds and the Debye temperature. The hydrostatic bulk modulus is a single crystal's, in the limit of zero pressure. The minimum conductivity is Cahill's estimate of what vibrations alone would carry in the same solid fully disordered, at high temperature, and isn't the crystal's.", "An elastically stable crystal can still have unstable vibrations.", "The values leave out spin–orbit coupling.", "The remaining notes are on the crystal's structure and ground state.", "In our tests on compounds of Rh, Ir, Pd, Pt or Au with oxygen or a halogen, the gap in r²SCAN was typically 30 to 50% narrower than HSE06's, which may itself be too wide.", "With spin–orbit coupling a gap in r²SCAN is usually too narrow, so it needn't be nearer the real one than the gap without."], "structure": {"origin_choice": 2, "cell": {"a": 10.303}, "sites": [["Ir", "16c", 0, 0, 0], ["F", "48f", 0.3316, 0.125, 0.125]], "relaxed_in": "r²SCAN", "starting_structure": "a calculated one from the Open Quantum Materials Database"}, "values": {"bulk_modulus_GPa": 39.0, "shear_modulus_GPa": 24.7, "young_modulus_GPa": 61.2, "poisson_ratio": 0.24, "elastically_stable": true, "elastic_constants_GPa": {"C11": 67.9, "C12": 24.5, "C44": 27.0}, "density_g_per_cm3": 6.05, "hydrostatic_bulk_modulus_GPa": 39.0, "bulk_modulus_bounds_GPa": [39.0, 39.0], "shear_modulus_bounds_GPa": [24.6, 24.9], "universal_anisotropy_index": 0.07, "bulk_over_shear_modulus": 1.58, "young_moduli_along_x_y_z_GPa": [54.9, 54.9, 54.9], "linear_compressibilities_along_x_y_z_per_TPa": [8.55, 8.55, 8.55], "longitudinal_sound_speed_km_per_s": 3.45, "transverse_sound_speed_km_per_s": 2.02, "mean_sound_speed_km_per_s": 2.24, "debye_temperature_K": 259, "minimum_lattice_thermal_conductivity_W_per_m_K": 0.63}, "ground_state": {"method": "r²SCAN", "program": "dft", "energy_above_hull_meV_per_atom": 26, "magnetic_order": "none"}, "notes_on_the_results": {"notes": ["The remaining notes are on the crystal's structure and ground state.", "The crystal lies 26 meV per atom above another structure of this formula, a measured one (COD 2310601) in space group R-3c."]}, "run_times": {"this_property": ["r²SCAN relaxation in a fixed cell for the elastic constants, 2 runs (16 atoms, 4×4×4 k-mesh, 3 steps): 8 to 10 s each on 16 vCPUs (AMD EPYC).", "r²SCAN relaxation in a fixed cell for the elastic constants (16 atoms, 4×4×4 k-mesh, 2 steps): 11 s on 4 vCPUs (AMD EPYC).", "Together these used 5.5 vCPU-minutes."]}}